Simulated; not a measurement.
{"formula": "NaHgReO4", "space_group": "Cmcm", "property": "band gap", "method": {"name": "HSE06, without phonons or spin–orbit coupling, but for the values that name the coupling", "program": "dft", "known_error": "In our tests on 25 oxides of early transition metals to which it gave 2 to 4 eV, HSE06 missed the measured gap, mostly an edge of absorption, by 0.4 eV on average, and was usually too wide."}, "notes": ["HSE06's band edges were sought on its k-mesh, at points where the ground state's bands lie at or near their edges, and where its own levels pointed to a narrower gap. So a place that symmetry doesn't fix is usually taken from those bands, and is only rough.", "The change that spin–orbit coupling makes to the gap is from HSE06 made self-consistent with it.", "Coordinates of k are in the reciprocal axes of the conventional cell."], "caution": "The crystal's structure or ground state is in some doubt; see the notes after the results.", "values": {"band_gap_eV": 3.37, "gap_type": "indirect", "valence_top_at": "near k = (0.58, 0.02, 0)", "conduction_bottom_at": "Γ", "least_direct_gap_eV": 3.52, "least_direct_gap_at": "near k = (0.25, 1, 0)", "band_gap_with_spin_orbit_eV": 3.35, "least_direct_gap_with_spin_orbit_eV": 3.52}, "structure": {"cell": {"a": 6.927, "b": 10.823, "c": 7.179}, "sites": [["Na", "4c", 0, 0.0776, 0.25], ["Hg", "4c", 0, 0.4186, 0.25], ["Re", "4c", 0, 0.77, 0.25], ["O", "8f", 0, 0.1333, 0.5581], ["O", "8g", 0.2014, 0.6763, 0.25]], "relaxed_in": "r²SCAN+rVV10", "starting_structure": "a calculated one from the Alexandria database"}, "ground_state": {"method": "r²SCAN+rVV10", "program": "dft", "energy_above_hull_meV_per_atom": 106, "band_gap_eV": 2.94, "band_gap_with_spin_orbit_eV": 2.92, "magnetic_order": "none"}, "notes_on_the_results": {"notes": ["The remaining notes are on the crystal's structure and ground state.", "The crystal's relaxation began in space group P2_1/m with 14 atoms in the primitive cell, and ended within 0.03 Å of the higher symmetry of space group Cmcm.", "The crystal's strongest bonds, judged by their lengths, formed layers before its relaxation, and now form a three-dimensional network."]}, "run_times": {"this_property": ["HSE06 single point with band energies, 2 runs (14 atoms): 20 s (20 k-points, bands at 2 k-points) and 22 s (40 k-points, bands at 7 k-points) on 16 vCPUs (Intel Xeon).", "HSE06+SOC single point with band energies (14 atoms, 20 k-points, bands at 2 k-points): 1.7 min on 16 vCPUs (Intel Xeon).", "Together these used 39 vCPU-minutes."]}}